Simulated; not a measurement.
{"formula": "Na3ScBr6", "space_group": "P-31c", "property": "lattice thermal conductivity", "of": {"temperature_K": 600}, "method": {"name": "the phonons' Boltzmann equation with three-phonon, four-phonon and isotope scattering, and wave-like tunnelling between branches, on forces from r²SCAN+rVV10", "program": "The DFT code, phono3py 4.13 and FourPhonon 1.3, with our own scripts for the force constants", "known_error": "In our tests near 300 K, some in PBEsol, crystals that were too anharmonic for this method or had imaginary modes came out at 0.3 to 4 times the measured value."}, "notes": ["Wavevectors q are in the reciprocal axes of the conventional cell.", "The remaining notes are on the crystal's structure and ground state.", "The gap of a halide in r²SCAN+rVV10 is typically 25 to 35% too narrow, by our tests."], "caution": "Some of these results are doubtful; see the notes after them.", "structure": {"cell": {"a": 7.182, "c": 12.99}, "sites": [["Na", "2a", 0, 0, 0.25], ["Na", "4f", "1/3", "2/3", 0.5343], ["Sc", "2c", "1/3", "2/3", 0.25], ["Br", "12i", 0.0426, 0.3612, 0.129]], "relaxed_in": "r²SCAN+rVV10", "starting_structure": "a measured one from the Crystallography Open Database"}, "values": {"conductivity_W_per_m_K": null}, "ground_state": {"method": "r²SCAN+rVV10", "program": "dft", "energy_above_hull_meV_per_atom": 13, "magnetic_order": "none"}, "notes_on_the_results": {"notes": ["The conductivity isn't settled, since in displacements as large as thermal motion's at 600 K the cubic forces are 39.0% of the harmonic ones, and we trust force constants of the lattice at rest only up to 30%. The fitted force constants give no imaginary phonon.", "Its phonons' widths are on average 16.7% of their frequencies, counting none as over 100%, where we trust this perturbation theory only up to 8%. Without four-phonon scattering, whose calculated rates are unsure once they are so high, the mean width would be 8.8%. The solution itself came to 0.37 W/(m K), as a mean over directions. That and the figures below may be far off, and count as no values. In our tests, crystals that were too anharmonic mostly came out at 0.4 to 0.9 times their measured conductivities, but CuI at 4 times. The force constants were fitted to the forces in 70 randomly displaced supercells, with Born charges found by perturbation theory with r²SCAN.", "By direction, the solution came to 0.35 W/(m K) in the plane of a and b, and 0.42 along c.", "The heat capacity is 1.41 MJ/(m³ K). In displacements as large as classical thermal motion's, the cubic forces are 39% of the harmonic ones. The strongest bonds set that figure, which says little of a loosely held atom. Over all the modes, most of which carry little heat, the phonons' widths are on average 16.7% of their frequencies, and would be 8.8% without four-phonon scattering. Four-phonon collisions make 29% of the scattering of those that carry the heat.", "Half of the heat is carried by phonons below 22 cm⁻¹, and nine tenths below 103, in a spectrum that reaches 292 and whose widest gap runs from 192 to 233. Half is carried by free paths of over 5.0 nm, in modes that hold 0.65% of the heat capacity. Half is carried by phonons that are faster than 1.3 km/s, and half by those that live longer than 4.0 ps. These medians follow whichever modes still carry the heat, so more scattering can raise them.", "By frequency, in steps of 25 cm⁻¹ from zero, the shares of the heat are 59, 18, 9, 4, 2, 1, 1, 0, 0 and 2%, with 4% above 250. By branch, counted from the lowest at each wavevector, the first 6 carry 20, 18, 25, 5, 3 and 2%, and the other 54 together 26%.", "These are the 8 modes with the largest shares of the heat on this mesh of 405 wavevectors, each with its number of equivalent wavevectors, its frequency, speed and lifetime, and their joint share: branch 3 at q = (1/9, 0, 0), ×6, 17 cm⁻¹, 2.7 km/s, 10 ps, 9.2%; branch 3 at q = (1/9, 0, 1/5), ×12, 23 cm⁻¹, 2.5 km/s, 4.8 ps, 6.0%; branch 3 at q = (0, 0, 1/5), ×2, 15 cm⁻¹, 2.8 km/s, 20 ps, 5.7%; branch 1 at q = (1/9, 0, 0), ×6, 8 cm⁻¹, 1.3 km/s, 24 ps, 4.7%; branch 2 at q = (1/9, 0, 1/5), ×12, 12 cm⁻¹, 1.4 km/s, 12 ps, 4.6%; branch 1 at q = (1/9, 0, 1/5), ×12, 11 cm⁻¹, 1.4 km/s, 9.9 ps, 4.0%; branch 2 at q = (1/9, 0, 0), ×6, 10 cm⁻¹, 1.6 km/s, 12 ps, 3.5%; branch 1 at q = (1/9, 0, 2/5), ×12, 18 cm⁻¹, 1.4 km/s, 5.0 ps, 1.6%. The modes nearest Γ also stand for the longer waves that the mesh misses, so their shares, and those of the lowest frequencies, depend on the mesh. The four-phonon rates are sampled at random, so the lifetime and share of a mode that is scattered mostly that way can be far off.", "It would be 21% higher without four-phonon scattering, the same with one isotope of each element, and the same by relaxation times, which treat every collision as resisting the flow. Tunnelling between modes gives 55% of it, or 0.21 W/(m K), which is left out of the shares of the heat above. Our own correction for the longest sound waves, which phono3py's mesh samples poorly, gives 7% of the conductivity. In grains of 100 nm, whose walls scatter every phonon, it is 0.35 W/(m K), or 95% as much. That includes 0.21 W/(m K) of tunnelling, which was calculated again with the walls' scattering added to the modes' widths. Of the heat in those grains, tunnelling aside, half is carried below 22 cm⁻¹ and nine tenths below 110, and the lowest three branches carry 59%. With tunnelling, the conductivity within such a grain is 0.33 W/(m K) along a, 0.33 along b and 0.39 along c. Tunnelling isn't calculated again for the mean values without four-phonon scattering and with one isotope of each element, but is held at 0.21 W/(m K).", "By the fitted force constants, the lowest optical mode at Γ is 30 cm⁻¹, with 89% of its kinetic energy on Br; and the lowest mode of the waves that double the cell, at A, is 20 cm⁻¹, moving the atoms mostly perpendicular to c, with 82% of its kinetic energy on Br and 10% on Na. Under 40 cm⁻¹ the fit can be off by tens of cm⁻¹, and can hide a weak instability. A mode can be low because its atoms are heavy, so these shares needn't show which atom is held most loosely.", "At 600 K its phonons are strongly damped. Heat then also shifts their frequencies, which is left out, and can change the value by a third or more.", "A separate calculation of its harmonic spectrum, by frozen waves, found no imaginary mode at its own wavevectors."]}, "run_times": {"this_property": ["Drawing of randomly displaced supercells: 1 s on 4 vCPUs (AMD EPYC).", "r²SCAN+rVV10 single point, 72 runs: from 6 s (60 atoms, 2 k-points) to 22 s (100 atoms, 4 k-points) on 16 vCPUs (AMD EPYC), summing to 14 min.", "r²SCAN+rVV10 single point, 2 runs (60 atoms, 1 k-point): 13 s each on 4 vCPUs (AMD EPYC).", "r²SCAN DFPT permittivity and Born charges with their ground state (20 atoms, 32 k-points, further k-points of its own for the field's response): 15 s on 16 vCPUs (AMD EPYC).", "phono3py and FourPhonon, phonon Boltzmann transport with three-phonon scattering and randomly sampled four-phonon processes, after a fit of force constants to given forces (20 atoms, 405 three-phonon q-points): 12 min on 16 vCPUs (AMD EPYC).", "Together these used 7.0 vCPU-hours."]}}